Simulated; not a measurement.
{"film": "amorphous In–Ga–Zn oxide (In:Ga:Zn = 2:1:1)", "defect": "one added H", "method": "Plane-wave PAW DFT in VASP 6.6.1, with the potentials In_d, Ga_d_GW, Zn, O and H, at 450 eV, in a periodic amorphous cell of about 72 metal atoms, made self-consistent at the one k-point (¼, ¼, ¼). Each run begins with a rough one in PBEsol, which in a charged cell gives a BRMIX warning, as it starts from neutral atoms. Every run is a single point at a structure that r²SCAN relaxed in our DFT code, in a cell that a learned potential had quenched. A defect's structure is a minimum from a search about one site. It needn't be the lowest there, nor its charge the stable one. The cell has one defect for about 100 O, and a uniform background cancels any charge. Its O are matched to the perfect film's by the least movement, which also names any vacant site, and a distance from the defect is from the nearest of that site and its H. r²SCAN and LAK are meta-GGAs, and HSE06 is a screened hybrid. A quadrupole coupling, as NMR sees it, is C_Q = eQV_zz/h, where V_zz is the largest principal value in size of the electric field gradient at the nucleus, with the atoms at rest and no spin. η is that tensor's asymmetry, from 0 to 1, and near 1 the sign of C_Q means little. Q is 2.85783 for ²H, −25.58 for ¹⁷O, 772 for ¹¹⁵In, 107 for ⁷¹Ga and 122 for ⁶⁷Zn, in mb (Pyykkö, Mol. Phys. 116, 1328, 2018), the last good to 8%. The cores are frozen, so their polarisation is left out. The atoms described are any H, any hydroxyl's O, the nearest metal to any H on metal and, where electrons are trapped, the nearby metal or pair of metals whose spheres gain most s electrons in r²SCAN. Beside an H, those must also match the metals that hold the electrons in our DFT code. If that leaves no O or no metal, the most changed one is added, which is that within 4 Å whose 1s level the defect moves most, up or down. In, Ga and Zn count as bonded to O within 2.65, 2.35 and 2.5 Å, and to H within 2.45, 2.2 and 2.25, and H to O within 1.3.", "film's_making": "The film is modelled by 8 cubic, periodic and stoichiometric cells of 171 atoms, with no surface and no hydrogen of their own. A learned potential cooled each from a melt, at 10 K/ps from 1,900 to 700 K, at no pressure. r²SCAN relaxed the cells to zero pressure, though a cube keeps a shear stress of about 1 GPa, and aged them: it put a vacancy (neutral, and +2) or a proton at each O, or a hydride beside each metal atom, relaxed, undid that and relaxed again, and kept any form that was over 0.04 eV lower with no O–O or metal–metal bond. A wider search can still find lower ones. A sputtered or ALD film isn't made so, and its structure may differ.", "known_errors": "Against PySCF's r²SCAN with all electrons in 11 small molecules, the gradients at In, Ga and Zn were on average 10 to 12% too small with the usual potentials, and 2 to 4% with semicore ones, which free the next s and p shells. With either they were about 4% too small at O, and 3% too large at H. In four cells of amorphous InGaZnO₄, semicore potentials raised In's by 10%, Ga's by 9% and Zn's by 4%. No value here is corrected for that. In five defects' cells with the usual potentials, a cutoff of 600 eV or four k-points moved an element's in r²SCAN by under 1% on average. No larger cell was tried, and no second code has repeated a film.", "lab_check": "Against seven measured couplings of Zn, Ga and O in crystalline oxides and hydroxides, r²SCAN's median miss was 20%, which misses our bar of 15%, LAK's 20% and HSE06's 18%. r²SCAN's were 20 to 26% too small at three Ga, 43% at the one Zn, and up to 17% too large at three O. With semicore potentials, which we tried afterwards, its median miss was 18%. We found none at In or H, or in a film.", "series": "Quadrupole couplings: added H atoms in amorphous In–Ga–Zn oxide (In:Ga:Zn = 2:1:1)", "cell": {"name": "cell 8, site 152", "atoms_with_no_defect": "In36 Ga18 Zn18 O99", "side_Å": 12.94, "film's_density_g/cm³": 6.1}, "charge": "−1", "hydrogen_is": "a hydroxyl", "atoms_within_4_Å_of_the_defect_or_described_below,_by_their_numbers_in_this_cell,_xyz_in_Å": "H 171: 0.00 0.00 0.00; O 117: 0.15 -0.76 0.60; O 152: 0.77 1.07 -1.60; O 158: -1.16 1.52 0.83; Ga 44: 0.14 -2.12 -0.74; Zn 63: -1.39 -0.26 1.76; In 33: 0.93 2.22 0.25; O 139: -1.20 -1.41 -1.79; O 73: 1.31 1.22 2.08; O 132: 1.98 -2.01 -0.64; In 22: 2.54 -0.91 1.21; In 20: 2.37 -0.25 -1.90; O 108: 3.06 0.63 -0.05; Zn 61: -0.81 1.98 -2.41; O 161: -2.86 -1.27 0.91; Zn 69: -0.48 2.22 2.71; O 113: 1.08 -1.55 -3.20; O 72: -0.20 -3.72 0.03; In 31: -3.33 -1.16 -1.32; O 155: 0.18 3.54 -1.38; Ga 41: -0.70 -1.08 -3.58; In 12: -3.00 2.35 0.28; O 79: -1.45 0.47 3.59; In 15: 0.30 -2.77 3.00", "about_this_form": ["A wider search in r²SCAN has since found a lower form at this site and charge.", "In r²SCAN this form's highest filled level lies over the conduction edge or within 0.3 eV of it, so in a larger cell the band may take its electrons.", "Its H is bonded as at charge +1, and metals nearby trap the two further electrons. Except in Ga-rich films with no In, such forms nearly always lie over their site's form at +1 in HSE06, even with the Fermi level at the conduction edge."], "nuclei": [{"nucleus": "²H of atom 171", "is": "a hydroxyl's H", "neighbours_(and_how_many_O_each_metal_has)": "nearest O at 0.981 and 2.07 Å; its O has Ga at 1.91 Å (4 O), Zn at 2.00 Å (4 O), In at 2.47 Å (7 O)", "C_Q_MHz": {"r²SCAN": 0.251, "LAK": 0.25, "HSE06": 0.254}, "η": {"r²SCAN": 0.05, "LAK": 0.05, "HSE06": 0.05}}, {"nucleus": "¹⁷O of atom 117", "is": "a hydroxyl's O", "neighbours_(and_how_many_O_each_metal_has)": "Ga at 1.91 Å (4 O), Zn at 2.00 Å (4 O), In at 2.47 Å (7 O); H at 0.981 Å", "from_the_defect_Å": 0.98, "in_the_perfect_film": "Ga at 1.93 Å (4 O), Zn at 1.96 Å (4 O), In at 2.12 Å (5 O), In at 2.44 Å (7 O)", "moved_from_there_Å": 1.1, "in_the_perfect_film_in_r²SCAN": {"C_Q_MHz": -3.52, "η": 0.55}, "C_Q_MHz": {"r²SCAN": -5.46, "LAK": -5.82, "HSE06": -5.41}, "η": {"r²SCAN": 0.31, "LAK": 0.25, "HSE06": 0.32}}, {"nucleus": "¹¹⁵In of atom 15", "is": "a metal with a share of the trapped electrons", "neighbours": "O at 2.17, 2.21, 2.25 and 2.44 Å; nearest metal Ga at 3.18 Å", "from_the_defect_Å": 4.09, "in_the_perfect_film": "O at 2.12, 2.12, 2.12, 2.18 and 2.20 Å; nearest metal Ga at 3.14 Å", "moved_from_there_Å": 0.17, "s_electrons_gained_in_r²SCAN": 0.23, "in_the_perfect_film_in_r²SCAN": {"C_Q_MHz": -82, "η": 0.55}, "C_Q_MHz": {"r²SCAN": -123, "LAK": -140, "HSE06": -140}, "η": {"r²SCAN": 0.41, "LAK": 0.36, "HSE06": 0.39}}], "other_atoms_within_4_Å": {"columns": "the atom (and its neighbours), its distance from the defect in Å, C_Q in MHz in the perfect film in r²SCAN, the same here in r²SCAN, LAK and HSE06, and η here in r²SCAN", "rows": ["O 152 (In3Zn) 2.07 1.72 1.53 1.40 1.57 0.82", "O 158 (In2Zn2) 2.09 2.34 2.40 2.23 2.55 0.90", "Ga 44 (4 O) 2.25 17.9 27.1 27.5 28.0 0.35", "Zn 63 (4 O) 2.26 -10.6 17.2 17.4 17.0 0.57", "In 33 (6 O, was 7 O) 2.42 -166 -158 -158 -168 0.92", "O 139 (InGa2) 2.57 5.75 5.54 5.24 5.74 0.43", "O 73 (In2GaZn) 2.74 -3.15 -3.37 -3.15 -3.59 0.21", "O 132 (In3Ga) 2.89 -2.05 -1.97 -1.91 -2.03 0.62", "In 22 (7 O) 2.95 -255 -320 -318 -339 0.70", "In 20 (6 O) 3.05 -150 -141 -141 -149 0.81", "O 108 (In2Ga, was In3Ga) 3.12 -3.90 -4.20 -4.00 -4.34 0.95", "Zn 61 (5 O) 3.22 29.7 26.7 27.2 26.9 0.72", "O 161 (InZn3) 3.26 1.42 1.63 1.51 1.70 0.30", "Zn 69 (6 O) 3.53 8.2 10.1 10.5 10.3 0.67", "O 113 (InGaZn2) 3.71 4.00 3.06 2.97 3.16 0.69", "O 72 (In2Ga) 3.73 4.64 3.64 3.40 3.96 0.44", "In 31 (6 O) 3.76 -165 -163 -160 -174 0.98", "O 155 (In3Zn) 3.81 -3.54 -3.44 -3.23 -3.66 0.14", "Ga 41 (4 O) 3.81 -16.3 -17.0 -17.1 -17.7 0.65", "In 12 (6 O) 3.82 102 -133 -133 -141 0.81", "O 79 (InGaZn2) 3.90 3.15 3.42 3.23 3.53 0.32"]}, "run_times": ["r²SCAN ground state, with core levels and field gradients, in VASP, 2 runs (171 to 172 atoms): 1,074 to 1,702 s each on 16 vCPUs (AMD EPYC, Intel Xeon).", "LAK ground state, with core levels and field gradients, in VASP (172 atoms): 680 s on 16 vCPUs (Intel Xeon).", "HSE06 ground state, with core levels and field gradients, in VASP (172 atoms): 3,225 s on 16 vCPUs (AMD EPYC)."]}